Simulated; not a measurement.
{"formula": "HfMo4", "space_group": "C2/m", "property": "Bader charges", "method": {"name": "r²SCAN, with Bader's analysis of the density", "program": "our DFT code", "known_error": "In our tests on over 100 crystals, our DFT code's and VASP's mean charges of an element differed by 0.01 e in the median, and by about 0.3 e at most, in perchlorates, where our DFT code's match a calculation with all the electrons."}, "notes": ["Sites are numbered by element in the order of the structure's list, and are given only where an element's atoms differ by 0.05 e or more.", "A Bader charge is not an oxidation state: in a salt it's usually smaller, and in an alloy it also counts how the atoms share the space.", "Our own script averages the atoms' charges, and gives any maximum of the density on a bond between two like atoms of a non-metal or metalloid to those atoms.", "Electrons between the atoms, as in an electride, count as an atom's unless the density has a maximum there.", "The values leave out spin–orbit coupling."], "structure": {"cell": {"a": 13.088, "b": 4.462, "c": 2.861, "beta": 97.99}, "sites": [["Hf", "2a", 0, 0, 0], ["Mo", "4i", 0.2019, 0, 0.7894], ["Mo", "4i", 0.3942, 0, 0.5809]], "relaxed_in": "r²SCAN", "starting_structure": "a calculated one from the Alexandria database"}, "values": {"mean_charges_e": {"Hf": 1.03, "Mo": -0.26}, "charges_of_unlike_sites_e": {"Mo1": -0.15, "Mo2": -0.36}, "mean_basin_volumes_Å3": {"Hf": 14.0, "Mo": 17.2}}, "ground_state": {"method": "r²SCAN", "program": "our DFT code", "energy_above_hull_meV_per_atom": 95, "magnetic_order": "none"}, "run_times": {"this_property": ["Our DFT code, r²SCAN single point with Bader charges (5 atoms, 1,008 k-points): 47 s on 4 vCPUs (Intel Xeon)."]}}